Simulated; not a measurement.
{"formula": "Mg4Pd", "space_group": "I4_1/a", "property": "orbital make-up of the electronic states", "method": {"name": "r²SCAN, with Löwdin's projections of the states", "program": "our DFT code", "known_error": "In our tests on 61 crystals, our DFT code and VASP agreed within 0.05 eV on a centre and 1 point on a share nine times in ten, but another choice of orbitals often changes a share by 10 to 60% of itself, and typically moves a centre by 0.1 eV, or by 0.3 for an early metal's d and 0.7 for a metal's p."}, "notes": ["Our DFT code projects the states on free atoms' orbitals, made orthogonal by Löwdin's method, and our own script averages over energy, so counts and shares are approximate.", "A shell's centre is the mean energy of the middle 80% of its filled states, over all its element's atoms, and its marks are the means around their 10% and 90% points. Its count includes its share of the bonds, so a formally empty shell has one too.", "Energies are from the Fermi level, and states are counted down to −12 eV. A shell may have gaps between its marks, so its centre is a mean and needn't be a level. Weight in a distant band can pull a mark far out, and the centre too.", "Densities of states are of both spins, and are converged to about 5%, except beside narrow peaks and in dips. Those at the Fermi level are averaged over about 0.1 eV, so beside a steep edge they take in its tail."], "caution": "Some of these results are doubtful; see the notes after them.", "structure": {"origin_choice": 2, "cell": {"a": 5.697, "c": 12.827}, "sites": [["Mg", "16f", 0.1412, 0.0085, 0.2955], ["Pd", "4a", 0, 0.25, 0.125]], "relaxed_in": "r²SCAN", "starting_structure": "a calculated one from the Alexandria database"}, "values": {"filled_shells": {"Pd 4d": {"electrons_per_atom": 9.7, "centre_eV": -3.51, "lower_mark_eV": -4.1, "upper_mark_eV": -2.8}}, "states_at_the_fermi_level_per_eV_per_atom": 0.31, "mean_states_per_eV_per_atom_in_ranges_from_the_fermi_level": {"−1.5 to 0 eV": 0.34, "−0.3 to 0 eV": 0.27, "0 to 0.3 eV": 0.4, "0 to 1.5 eV": 0.38}, "shares_at_the_fermi_level_percent": {"Pd 4d": 5, "the rest": 95}, "states_at_the_fermi_level_per_eV_per_atom_of_its_element": {"Pd 4d": 0.073}}, "ground_state": {"method": "r²SCAN", "program": "our DFT code", "energy_above_hull_meV_per_atom": 74, "magnetic_order": "none"}, "notes_on_the_results": {"notes": ["Within 1.5 eV of the Fermi level the density of states, per eV and atom and averaged over about 0.1 eV, is highest (0.45) at +0.65 eV. Within 1.5 eV of the Fermi level it is lowest (0.25) at −0.25 eV.", "The rest of the states lies in shells that aren't named, such as most elements' outer s, or in no orbital, as between the atoms. At the Fermi level it is so large that the named shells are a poor description. Most metals' empty p shells aren't projected on, so their neighbours' counts and shares take in part of that weight."]}, "run_times": {"this_property": ["Our DFT code, r²SCAN single point with density of states (10 atoms, 7×7×7 k-mesh, 13×13×13 k-mesh for the density of states): 21 s on 16 vCPUs (AMD EPYC)."]}}